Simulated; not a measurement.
{"formula": "NbRuAs", "space_group": "P-62m", "property": "magnetic ground state among collinear orders", "method": {"name": "r²SCAN", "program": "dft", "known_error": "On metals with no moment on V to Ni or in an f shell in our tests, it told rightly whether a magnet has a net moment or is an antiferromagnet in 4 of 7, gave moments to 7 of 18 that have no magnetic order, and made weak magnets' moments several times too large. Its competing phases and elements may have used any of our builds. Put on one zero, their energies agreed within 0.13 meV per atom in nine of ten, but about one magnetic run in fifty ended in another state."}, "notes": ["The moments are spins alone, and a site's is that within a sphere whose radius is about 0.4 of its atom's shortest bond.", "The polarisation is averaged over about 0.1 eV."], "caution": "Some of these results are doubtful; see the notes after them.", "values": {"magnetic_order": "ferromagnetic", "kind_of_order_is_decided_in_this_method": true, "net_moment_μB_per_formula_unit": 0.46, "magnetisation_T": 0.12, "site_moments_μB": {"Nb": 0.23, "Ru": 0.14}, "spin_polarisation_at_fermi_level_percent": 57, "list_of_orders": [{"order": "parallel spins", "energy_meV_per_magnetic_atom": 0}, {"order": "no moments", "energy_meV_per_magnetic_atom": 6.0}]}, "structure": {"cell": {"a": 6.415, "c": 3.882}, "sites": [["Nb", "3f", 0.4132, 0, 0], ["Ru", "3g", 0.7472, 0, 0.5], ["As", "1a", 0, 0, 0], ["As", "2d", "1/3", "2/3", 0.5]], "relaxed_in": "r²SCAN", "starting_structure": "a calculated one from the Open Quantum Materials Database"}, "ground_state": {"method": "r²SCAN", "program": "dft", "energy_above_hull_meV_per_atom": 115}, "notes_on_the_results": {"notes": ["By their coarse meshes of k-points, the list's energies can be several meV off.", "The crystal lies 115 meV per atom above another structure of this formula, one built by analogy with a form of NbRuSb, in space group F-43m.", "DFT often gives a metal weak moments that the real one lacks, so this one's may not be real.", "This is the lowest state found from seven collinear starts. The list's distances and energies, per Nb or Ru atom, are from rougher runs with fewer k-points, on the structure relaxed from parallel spins. With the two compared states relaxed and with the full k-points, the best other state lies 5.6 meV per Nb or Ru atom higher."]}}